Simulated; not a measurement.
{"formula": "Na2CaCeSe4", "space_group": "P2/m", "property": "orbital make-up of the electronic states", "method": {"name": "r²SCAN+rVV10, with Löwdin's projections of the states", "program": "our DFT code", "known_error": "In our tests on 61 crystals, our DFT code and VASP agreed within 0.05 eV on a centre and 1 point on a share nine times in ten, but another choice of orbitals often changes a share by 10 to 60% of itself, and typically moves a centre by 0.1 eV, or by 0.3 for an early metal's d and 0.7 for a metal's p."}, "notes": ["Our DFT code projects the states on free atoms' orbitals, made orthogonal by Löwdin's method, and our own script averages over energy, so counts and shares are approximate.", "A shell's centre is the mean energy of the middle 80% of its filled states, over all its element's atoms, and its marks are the means around their 10% and 90% points. Its count includes its share of the bonds, so a formally empty shell has one too.", "Energies are from the valence-band top, and states are counted down to −12 eV, or −17 for Ce 5d and Se 4p. A shell may have gaps between its marks, so its centre is a mean and needn't be a level. Weight in a distant band can pull a mark far out, and the centre too.", "The shares of the highest filled and the lowest empty state are means over any states that are degenerate with them. Those within 0.3 eV can differ, since a flatter band nearby can outweigh that state.", "The rest of the states lies in shells that aren't named, such as most elements' outer s, or in no orbital, as between the atoms. Most metals' empty p shells aren't projected on, so their neighbours' counts and shares take in part of that weight.", "The empty d shell of Ca is projected on for the shares, and not for the counts.", "The d shells of Ca and Ce are wide enough to take in part of the neighbours' states, so their weight in the filled states can be too high.", "These states are calculated without spin–orbit coupling, which would split Ce 4f and Se 4p.", "The remaining notes are on the crystal's structure and ground state.", "r²SCAN leaves the 4f electron of trivalent Ce at the Fermi level, which can make an insulator a metal. A partly filled 4f shell has several states in r²SCAN, and a calculation can end in one that is up to 0.1 eV per atom above the lowest."], "caution": "The crystal's structure or ground state is in some doubt; see the notes after the results.", "values": {"filled_shells": {"Ce 5d": {"electrons_per_atom": 2.1, "centre_eV": null, "lower_mark_eV": null, "upper_mark_eV": -1.0}, "Ce 4f": {"electrons_per_atom": 1.0, "centre_eV": -0.65, "lower_mark_eV": -1.5, "upper_mark_eV": -0.2}, "Se 4p": {"electrons_per_atom": 4.9, "centre_eV": -1.28, "lower_mark_eV": -2.4, "upper_mark_eV": -0.4}}, "shares_within_0.3_eV_of_the_valence_band_top_percent": {"Se 4p": 83, "Ce 4f": 12, "Ca 3d": 2, "Ce 5d": 1, "the rest": 2}, "shares_within_0.3_eV_of_the_conduction_band_bottom_percent": {"Ce 4f": 97, "Se 4p": 2, "Ce 5d": 1}, "shares_of_the_highest_filled_state_percent": {"Se 4p": 88, "Ce 4f": 10, "Ce 5d": 1, "Ca 3d": 1, "the rest": 1}, "shares_of_the_lowest_empty_state_percent": {"Ce 4f": 99}}, "structure": {"cell": {"a": 7.215, "b": 4.22, "c": 7.218, "beta": 109.27}, "sites": [["Na", "1a", 0, 0, 0], ["Na", "1e", 0.5, 0.5, 0], ["Ca", "1f", 0, 0.5, 0.5], ["Ce", "1g", 0.5, 0, 0.5], ["Se", "2m", 0.2555, 0, 0.7338], ["Se", "2n", 0.2627, 0.5, 0.2651]], "relaxed_in": "r²SCAN+rVV10", "starting_structure": "a calculated one from the Alexandria database"}, "ground_state": {"method": "r²SCAN+rVV10", "program": "our DFT code", "energy_above_hull_meV_per_atom": 11, "magnetic_order": "none"}, "notes_on_the_results": {"notes": ["Part of Ce 5d lies far down, among the s bands, which pull its lower mark down to −10.9 eV, and can pull its centre too, which comes out at −2.74 eV, so neither is given as a value.", "The remaining notes are on the crystal's structure and ground state.", "At its size, the gap in r²SCAN+rVV10 is typically 20 to 40% too narrow, by our tests, and can be under half the real one.", "Its Ce comes out tetravalent, with no moment, which is doubtful in a compound without N, O, F or Cl: in our tests Ce was trivalent in all 30 such compounds that had a gap and a measured structure, though most of their formulas ask for that. So the real crystal, if it exists, may have moments on Ce, and then a narrower gap or none, whatever the method's usual error."]}, "run_times": {"this_property": ["Our DFT code, r²SCAN+rVV10 single point with density of states, 2 runs (8 atoms, 96 k-points, 832-point k-mesh for the density of states): 27 to 28 s each on 16 vCPUs (Intel Xeon).", "Of these, the runs added for the analysis of the shells (methods run: r²SCAN+rVV10) used 7.5 vCPU-minutes.", "Of these, the runs added for the analysis of the band edges (methods run: r²SCAN+rVV10) used 7.2 vCPU-minutes.", "A calculation may also rest on runs that weren't added for it."]}}